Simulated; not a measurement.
{"formula": "Ag5ZnGa", "space_group": "P4/mmm", "property": "electric field gradients and quadrupole couplings", "method": {"name": "r²SCAN", "program": "dft", "known_error": "In our tests on 74 crystals, 83 quadrupole couplings of various elements lay typically 10% from the measured ones, and within 25% four times in five, though small ones can be far off."}, "notes": ["The gradients are for atoms at rest. Vzz is the tensor's principal value of largest size. A coupling is the size of eQVzz/h, for the isotope's tabulated quadrupole moment Q (Stone, IAEA, INDC(NDS)-0833, 2021). A site's number counts its element's sites in the structure's order."], "caution": "Some of these results are doubtful; see the notes after them.", "structure": {"cell": {"a": 4.206, "c": 6.96}, "sites": [["Ag", "1a", 0, 0, 0], ["Ag", "4i", 0, 0.5, 0.277], ["Zn", "1b", 0, 0, 0.5], ["Ga", "1c", 0.5, 0.5, 0]], "relaxed_in": "r²SCAN", "starting_structure": "a calculated one from the Alexandria database"}, "values": {"sites": {"Ag1": {"Vzz_1e21_V_per_m2": -2.69, "asymmetry": 0.0}, "Ag2": {"Vzz_1e21_V_per_m2": -2.35, "asymmetry": 0.62}, "Zn": {"Vzz_1e21_V_per_m2": null}, "Ga": {"Vzz_1e21_V_per_m2": -1.37, "asymmetry": 0.0, "Vzz_axis": "along c", "isotope": "69Ga", "quadrupole_coupling_size_MHz": 5.66, "highest_NQR_line_MHz": 2.83}}}, "ground_state": {"method": "r²SCAN", "program": "dft", "energy_above_hull_meV_per_atom": 111, "magnetic_order": "none"}, "notes_on_the_results": {"notes": ["In 10²¹ V/m², Vzz comes out as −0.23 (asymmetry 0.00) at Zn. That isn't given as a value, since it changes much with the k-points.", "At Ga, a coarser mesh of k-points changes the gradient by 8%.", "By Löwdin's projections, Ga's p orbital along the axis of Vzz holds 0.94 electrons, and the two across it 0.89 each on average. These counts move charge from anions to cations, so they compare only between sites with like neighbours, and to about 0.03 electron. In our tests an imbalance of under 0.2 electron followed the gradient poorly.", "At Ag1 and Ag2, a coarser mesh of k-points may change the gradient by up to a quarter, or by 0.04 × 10²¹ V/m² where it is small."]}, "run_times": {"this_property": ["r²SCAN single point with electric field gradients (7 atoms, 3,136 k-points): 21 s on 16 vCPUs (Intel Xeon).", "r²SCAN single point with electric field gradients (7 atoms, 1,452 k-points): 57 s on 4 vCPUs (Intel Xeon).", "r²SCAN single point (7 atoms, 720 k-points): 28 s on 4 vCPUs (Intel Xeon).", "Together these used 11 vCPU-minutes."]}}